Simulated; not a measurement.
{"formula": "LaAs3S6", "space_group": "P2_1/m", "property": "Bader charges", "method": {"name": "r²SCAN+rVV10, with Bader's analysis of the density", "program": "our DFT code", "known_error": "In our tests on over 100 crystals, our DFT code's and VASP's mean charges of an element differed by 0.01 e in the median, and by about 0.3 e at most, in perchlorates, where our DFT code's match a calculation with all the electrons."}, "notes": ["Sites are numbered by element in the order of the structure's list, and are given only where an element's atoms differ by 0.05 e or more.", "A Bader charge is not an oxidation state: in a salt it's usually smaller, and in an alloy it also counts how the atoms share the space.", "Our own script averages the atoms' charges, and gives any maximum of the density on a bond between two like atoms of a non-metal or metalloid to those atoms."], "caution": "The crystal's structure or ground state is in some doubt; see the notes after the results.", "structure": {"cell": {"a": 11.484, "b": 3.702, "c": 11.493, "beta": 107.48}, "sites": [["La", "2e", 0.1899, 0.25, 0.037], ["As", "2e", 0.3384, 0.25, 0.4563], ["As", "2e", 0.6128, 0.25, 0.1423], ["As", "2e", 0.9381, 0.25, 0.6994], ["S", "2e", 0.1354, 0.25, 0.4564], ["S", "2e", 0.2494, 0.25, 0.7958], ["S", "2e", 0.597, 0.25, 0.4084], ["S", "2e", 0.6069, 0.25, 0.9422], ["S", "2e", 0.764, 0.25, 0.751], ["S", "2e", 0.9744, 0.25, 0.1248]], "relaxed_in": "r²SCAN+rVV10", "starting_structure": "a calculated one from the Open Quantum Materials Database"}, "values": {"mean_charges_e": {"La": 1.86, "As": 0.93, "S": -0.77}, "charges_of_unlike_sites_e": {"S1": -0.58, "S2": -0.67, "S3": -0.62, "S4": -0.88, "S5": -0.85, "S6": -1.04}, "mean_basin_volumes_Å3": {"La": 19.6, "As": 17.9, "S": 26.5}}, "ground_state": {"method": "r²SCAN+rVV10", "program": "our DFT code", "energy_above_hull_meV_per_atom": 79, "magnetic_order": "none"}, "notes_on_the_results": {"notes": ["The remaining notes are on the crystal's structure and ground state.", "At its size, the gap in r²SCAN+rVV10 is typically 20 to 40% too narrow, by our tests, and can be under half the real one."]}, "run_times": {"this_property": ["Our DFT code, r²SCAN+rVV10 single point with Bader charges (20 atoms, 90 k-points): 23 s on 16 vCPUs (AMD EPYC)."]}}